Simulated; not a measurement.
{"material": "Hf0.5Zr0.5O2 with uncompensated vacancies on 1.56% of the O sites, as a (111) film at +2% biaxial strain", "wanted": "its permittivity, stiffness and piezoelectric constants", "series": ["Hf0.5Zr0.5O2 with n uncompensated anion vacancies, in a cell of 32 formula units, as a (111) film at +2% strain: the number n changes", "Hf0.5Zr0.5O2 with 1 uncompensated anion vacancy, in a cell of 32 formula units, as a (111) film: the strain changes", "Fluorite oxides with 1 uncompensated anion vacancy, in a cell of 32 formula units, as a (111) film at +2% strain: the host changes"], "method": "Plane-wave PAW DFT in our DFT code, at 0 K, in a neutral periodic cell of 32 formula units, Hf16Zr16O63, with a smooth cutoff centred at 570 eV (510 in HSE06). Structures were searched with the learned potential PET-MAD, and relaxed on the forces of r²SCAN+rVV10. The cations are in one fixed quasi-random arrangement. Vacancies and guest anions are on the lowest sites that a search of each stress-free phase found. The search for the tetragonal phase leans against forms in which Hf and Zr lose their eighth bond, so such a form can lie lower. The film is a bulk cell with no surfaces, whose plane is held at this strain from the same composition's stress-free polar phase (positive is tensile). It can stretch and shear out of that plane. The other phases are clamped to that plane, each in the lowest of the orientations that fit it best. One that wasn't found may last in an orientation that fits less well. Values in r²SCAN, PBEsol and LDA are each relaxed again in that functional, on its own lattice. Gaps are between the last filled and the first empty level on four k-points that include Γ, after a search for lower electronic states, and HSE06's are on the r²SCAN+rVV10 structures. Optical permittivities and Born charges are by perturbation theory, on k-points that our DFT code refines. The ions' harmonic response, the stiffness and the Berry phases are by finite differences on the k-point (¼, ¼, ¼).", "definitions": "Permittivities are relative and at fixed strain, stiffnesses are at fixed field, and piezoelectric constants are the proper ones. All are those of one domain, with no part from moving walls, hopping defects or a change of phase. Axes 1, 2 and 3 are x, y and z, which lie along or near each cell's a, b and c. In the polar phase a is the long axis, and c points along the polarisation as counted from the fluorite structure. The tetragonal phase has a cell like the fluorite's, and its fourfold axis is that of its largest shift, which is usually a. d33f is along the normal of the film, with the plane across it clamped. A mean is a third of the trace. Stiffnesses are the slopes of the stress in the strained state, and C13 is that of σ3. The effective polar frequency is that at which one vibration with all the Born charges' strength would give the ions' part of the permittivity. The shifts are means along axis 3, for a field or a strain along it, and linearity is tested only there. Coordinations are Hoppe's effective ones.", "known_errors": ["Mean errors of r²SCAN+rVV10 against measurements at room temperature, with marks that were set beforehand: monoclinic and polar fluorites' static permittivity, 17% on 4 values (mark 25%); bulk yttria-stabilised zirconia's static permittivity, 21% on 4 values (mark 20%) and 44% on 1 change with doping, which misses; doped tetragonal and cubic films' static permittivity, 41% on 6 values (mark 25%), which misses; yttria-stabilised zirconia's optical permittivity, 9% on 1 value (mark 10%).", "For HfO2 and its alloys alone, the sizes were off by these amounts: static permittivity −31 to +145% (8 values).", "For ZrO2 and its alloys alone, the sizes were off by these amounts: static permittivity −11 to +27% (6 values); optical permittivity +9% (1 value).", "Laboratories differ by up to about half on these permittivities. Stiffnesses, piezoelectric constants, strained films and uncompensated vacancies weren't checked against measurements.", "Against denser k-meshes, in one or two doped cells, the semilocal permittivities, stiffnesses and e33 moved by 0.2% at most, and the shears' e by under 2%, but the one k-point splits tetragonal HfO2's two equal principal values by up to 6%.", "In 16 polar cells VASP, along our DFT code's patterns of shifts, differed on average by 2.9% in the ions' part of ε33, 3.7% in e33 and 0.6% in C33.", "In 3 doped hafnias, the standard deviation between two or three quasi-random arrangements was 0 to 2% in the monoclinic phase's mean static permittivity, 1 to 5% in the polar one's, 18 to 39% in the tetragonal one's and 7 to 43% in e33.", "In 5 doped zirconias, the standard deviation between two or three quasi-random arrangements was 0 to 1% in the monoclinic phase's mean static permittivity, 1 to 10% in the polar one's, 2 to 7% in the tetragonal one's and 3 to 32% in e33."], "doubts": ["Some of these results are doubtful; see the notes after them."], "phases": {"polar orthorhombic (Pca2₁)": {"mean_static_permittivity": {"r²SCAN+rVV10": 25.4, "r²SCAN": 26.4, "PBEsol": 26.8, "LDA": 25.0}, "static_permittivity_normal_to_the_film": {"r²SCAN+rVV10": 24.0, "r²SCAN": 24.9, "PBEsol": 25.3, "LDA": 23.8}, "static_permittivity_11_22_33": {"r²SCAN+rVV10": [21.5, 27.4, 27.2], "r²SCAN": [21.9, 28.8, 28.5], "PBEsol": [22.9, 29.6, 28.1], "LDA": [21.7, 27.4, 25.8]}, "mean_optical_permittivity": {"r²SCAN+rVV10": 5.08, "r²SCAN": 5.05, "PBEsol": 5.54, "LDA": 5.55}, "e33_C_per_m2": {"r²SCAN+rVV10": -1.61, "r²SCAN": -1.59, "PBEsol": -1.54, "LDA": -1.61}, "e31_C_per_m2": {"r²SCAN+rVV10": -2.32, "r²SCAN": -2.82, "PBEsol": -2.2, "LDA": -1.65}, "e32_C_per_m2": {"r²SCAN+rVV10": -1.79, "r²SCAN": -1.88, "PBEsol": -1.72, "LDA": -1.56}, "e15_C_per_m2": {"r²SCAN+rVV10": -0.36, "r²SCAN": -0.46, "PBEsol": -0.36, "LDA": -0.24}, "e24_C_per_m2": {"r²SCAN+rVV10": 0.69, "r²SCAN": 0.67, "PBEsol": 0.74, "LDA": 0.77}, "d33f_pm_per_V": {"r²SCAN+rVV10": -1.39, "r²SCAN": -1.57, "PBEsol": -1.12, "LDA": -0.81}, "C11_C22_C33_GPa": {"r²SCAN+rVV10": [319, 377, 365], "r²SCAN": [282, 373, 365], "PBEsol": [310, 362, 351], "LDA": [357, 382, 364]}, "C23_C13_C12_GPa": {"r²SCAN+rVV10": [113, 83, 114], "r²SCAN": [110, 70, 98], "PBEsol": [111, 86, 113], "LDA": [121, 106, 136]}, "C44_C55_C66_GPa": {"r²SCAN+rVV10": [86, 75, 117], "r²SCAN": [84, 66, 110], "PBEsol": [80, 70, 111], "LDA": [85, 81, 122]}, "gap_eV": {"r²SCAN+rVV10": 1.8, "r²SCAN": 1.78, "PBEsol": 1.46, "LDA": 1.42, "HSE06": 2.44}, "lattice_constants_A": {"r²SCAN+rVV10": [5.298, 5.082, 5.089], "r²SCAN": [5.314, 5.094, 5.104], "PBEsol": [5.288, 5.077, 5.081], "LDA": [5.241, 5.039, 5.038]}, "what_explains_them_in_r²SCAN+rVV10": {"angles_deg": [91.4, 91.4, 91.3], "volume_per_cation_site_A3": 34.23, "density_g_per_cm3": 8.071, "by_element": {"Hf": {"coordination": 6.7, "bond_A": 2.143, "bader_charge_e": 2.73, "mean_born_charge_e": 5.29, "shift_against_O_pm_per_MV_per_cm": 0.87, "shift_against_O_pm_per_percent_of_strain": -1.13}, "Zr": {"coordination": 6.4, "bond_A": 2.152, "bader_charge_e": 2.62, "mean_born_charge_e": 5.21, "shift_against_O_pm_per_MV_per_cm": 0.97, "shift_against_O_pm_per_percent_of_strain": -1.24}, "O": {"coordination": 3.4, "bond_A": 2.147, "bader_charge_e": -1.36, "mean_born_charge_e": -2.66}}, "mean_stress_in_the_plane_GPa": 6.9, "anions'_mean_polar_shift_A": 0.275, "vacancies'_and_guest_anions'_sites": [{"what": "anion vacancy", "bonded_sites": ["Zr", "Zr", "Zr", "Zr"]}], "effective_polar_frequency_per_cm": 289, "ions'_part_of_the_permittivity_33": {"linear": 22.1, "between fields of ±1 MV/cm": 22.2}, "with_the_ions_clamped": {"e33_C_per_m2": 0.64, "C33_GPa": 414}, "ions'_part_of_e33_C_per_m2": {"linear": -2.25, "between strains of ±0.5%": -2.25}}}, "tetragonal (P4₂/nmc)": {"orientation": "It has its fourfold axis at about 55° to the film's normal.", "mean_static_permittivity": {"r²SCAN+rVV10": 39.4, "r²SCAN": 40.1, "PBEsol": 38.5, "LDA": 39.9}, "static_permittivity_normal_to_the_film": {"r²SCAN+rVV10": 30.1, "r²SCAN": 30.2, "PBEsol": 30.0, "LDA": 29.1}, "static_permittivity's_principal_values": {"r²SCAN+rVV10": [17.6, 38.6, 62.0], "r²SCAN": [17.5, 37.8, 65.1], "PBEsol": [18.7, 37.5, 59.3], "LDA": [18.9, 37.8, 63.0]}, "mean_optical_permittivity": {"r²SCAN+rVV10": 5.04, "r²SCAN": 5.0, "PBEsol": 5.5, "LDA": 5.55}, "gap_eV": {"r²SCAN+rVV10": 1.55, "r²SCAN": 1.56, "PBEsol": 1.23, "LDA": 1.18, "HSE06": 2.19}, "lattice_constants_A": {"r²SCAN+rVV10": [5.235, 5.092, 5.095], "r²SCAN": [5.257, 5.102, 5.109], "PBEsol": [5.22, 5.086, 5.091], "LDA": [5.163, 5.051, 5.049]}, "share_of_Hf_and_Zr_with_eight_bonds_of_those_that_vacancies_allow": {"r²SCAN+rVV10": 0.32, "r²SCAN": 0.29, "PBEsol": 0.32, "LDA": 0.46}, "what_explains_them_in_r²SCAN+rVV10": {"angles_deg": [91.2, 92.0, 91.9], "volume_per_cation_site_A3": 33.91, "density_g_per_cm3": 8.147, "by_element": {"Hf": {"coordination": 6.4, "bond_A": 2.126, "bader_charge_e": 2.73, "mean_born_charge_e": 5.28, "shift_against_O_pm_per_MV_per_cm": 2.17}, "Zr": {"coordination": 6.2, "bond_A": 2.138, "bader_charge_e": 2.62, "mean_born_charge_e": 5.19, "shift_against_O_pm_per_MV_per_cm": 2.1}, "O": {"coordination": 3.2, "bond_A": 2.133, "bader_charge_e": -1.36, "mean_born_charge_e": -2.66}}, "mean_stress_in_the_plane_GPa": 1.3, "anions'_mean_tetragonal_shift_along_a_b_c_A": [0.31, 0.0, 0.0], "vacancies'_and_guest_anions'_sites": [{"what": "anion vacancy", "bonded_sites": ["Zr", "Zr", "Zr", "Zr"]}], "effective_polar_frequency_per_cm": 222, "ions'_part_of_the_permittivity_33": {"linear": 46.7, "between fields of ±1 MV/cm": 49.3}}}, "monoclinic (P2₁/c)": {"orientation": "It has its long axis (when stress-free) at about 55° to the film's normal, its twofold axis at about 55° to the film's normal and the normal within its obtuse angle.", "mean_static_permittivity": {"r²SCAN+rVV10": 19.8, "r²SCAN": 20.2, "PBEsol": 20.7, "LDA": 19.7}, "static_permittivity_normal_to_the_film": {"r²SCAN+rVV10": 20.5, "r²SCAN": 20.9, "PBEsol": 21.4, "LDA": 20.3}, "static_permittivity's_principal_values": {"r²SCAN+rVV10": [16.7, 21.0, 21.8], "r²SCAN": [16.6, 21.6, 22.3], "PBEsol": [17.0, 22.2, 22.9], "LDA": [16.5, 20.9, 21.8]}, "mean_optical_permittivity": {"r²SCAN+rVV10": 5.07, "r²SCAN": 5.04, "PBEsol": 5.52, "LDA": 5.53}, "gap_eV": {"r²SCAN+rVV10": 1.88, "r²SCAN": 1.85, "PBEsol": 1.47, "LDA": 1.42, "HSE06": 2.52}, "lattice_constants_A": {"r²SCAN+rVV10": [5.101, 5.322, 4.952], "r²SCAN": [5.122, 5.332, 4.964], "PBEsol": [5.095, 5.319, 4.94], "LDA": [5.046, 5.282, 4.9]}, "what_explains_them_in_r²SCAN+rVV10": {"angles_deg": [90.2, 95.3, 90.8], "volume_per_cation_site_A3": 33.46, "density_g_per_cm3": 8.257, "by_element": {"Hf": {"coordination": 6.7, "bond_A": 2.127, "bader_charge_e": 2.72, "mean_born_charge_e": 5.25, "shift_against_O_pm_per_MV_per_cm": 0.55}, "Zr": {"coordination": 6.5, "bond_A": 2.136, "bader_charge_e": 2.6, "mean_born_charge_e": 5.14, "shift_against_O_pm_per_MV_per_cm": 0.58}, "O": {"coordination": 3.4, "bond_A": 2.128, "bader_charge_e": -1.35, "mean_born_charge_e": -2.64}}, "mean_stress_in_the_plane_GPa": -2.0, "vacancies'_and_guest_anions'_sites": [{"what": "anion vacancy", "bonded_sites": ["Zr", "Zr", "Zr", "Zr"]}], "effective_polar_frequency_per_cm": 343, "ions'_part_of_the_permittivity_33": {"linear": 16.0, "between fields of ±1 MV/cm": 16.0}}}}, "changes": {"from": "Hf0.5Zr0.5O2 with uncompensated vacancies on 1.56% of the O sites, as a (111) film at 0% biaxial strain", "the polar phase's static permittivity normal to the film": {"r²SCAN+rVV10": 0.8, "r²SCAN": 1.0, "PBEsol": 0.9, "LDA": 0.8, "methods_agree_on_the_sign": "yes"}, "the polar phase's e33, in C/m²": {"r²SCAN+rVV10": 0.07, "r²SCAN": -0.08, "PBEsol": 0.06, "LDA": 0.18, "methods_agree_on_the_sign": "no"}, "the polar phase's d33 with its plane clamped, in pm/V": {"r²SCAN+rVV10": 1.11, "r²SCAN": 1.1, "PBEsol": 1.19, "LDA": 1.25, "methods_agree_on_the_sign": "yes"}, "the tetragonal phase's static permittivity normal to the film, with its fourfold axis at about 55° to the film's normal": {"r²SCAN+rVV10": -36.0, "r²SCAN": -54.4, "PBEsol": -39.1, "LDA": -20.5, "methods_agree_on_the_sign": "yes"}}, "r²SCAN+rVV10_structure_of_the_polar_phase": {"cell_A": [[10.594, -0.117, -0.133], [-0.115, 10.163, -0.133], [-0.115, -0.117, 10.177]], "fractional_positions": {"Hf": "0.9845 0.9903 0.0003; 0.9842 0.9894 0.5008; 0.0161 0.7595 0.2492; 0.9840 0.4903 0.4991; 0.0159 0.2579 0.7483; 0.7344 0.7570 0.5003; 0.7339 0.2580 0.5002; 0.5154 0.7573 0.7475; 0.5154 0.7580 0.2483; 0.4830 0.4906 0.9992; 0.4837 0.4901 0.5002; 0.5150 0.2590 0.7479; 0.2666 0.9938 0.2507; 0.2341 0.7590 0.0010; 0.2353 0.7581 0.5003; 0.2339 0.2581 0.0001", "Zr": "0.0149 0.7571 0.7480; 0.9868 0.4901 0.0036; 0.0126 0.2579 0.2473; 0.7662 0.9944 0.7496; 0.7669 0.9934 0.2534; 0.7352 0.7572 0.0010; 0.7666 0.4934 0.7519; 0.7669 0.4954 0.2505; 0.7339 0.2574 0.0001; 0.4837 0.9897 0.0002; 0.4845 0.9896 0.5011; 0.5145 0.2579 0.2486; 0.2658 0.9939 0.7510; 0.2657 0.4940 0.7506; 0.2660 0.4950 0.2507; 0.2343 0.2571 0.4996", "O": "0.8622 0.8602 0.8755; 0.8853 0.8578 0.6245; 0.8639 0.8563 0.3754; 0.8867 0.8591 0.1256; 0.9334 0.5932 0.8214; 0.8188 0.5912 0.5690; 0.9355 0.5945 0.3244; 0.8191 0.5897 0.0713; 0.8643 0.3578 0.8794; 0.8856 0.3567 0.6236; 0.8632 0.3551 0.3671; 0.9340 0.0942 0.8246; 0.8183 0.0921 0.5700; 0.9356 0.0910 0.3263; 0.8226 0.0983 0.0783; 0.6125 0.8921 0.8750; 0.6353 0.8916 0.6247; 0.6136 0.8925 0.3760; 0.6357 0.8930 0.1251; 0.6824 0.6592 0.8202; 0.5699 0.6578 0.5722; 0.6829 0.6624 0.3202; 0.5690 0.6572 0.0734; 0.6122 0.3941 0.8755; 0.6352 0.3931 0.6247; 0.6136 0.3933 0.3770; 0.6385 0.3918 0.1250; 0.6823 0.1601 0.8183; 0.5696 0.1596 0.5720; 0.6822 0.1583 0.3232; 0.5684 0.1576 0.0725; 0.3618 0.8570 0.8743; 0.3856 0.8563 0.6251; 0.3624 0.8575 0.3741; 0.3847 0.8577 0.1257; 0.4347 0.5932 0.8242; 0.3191 0.5925 0.5707; 0.4350 0.5937 0.3239; 0.3180 0.5930 0.0703; 0.3629 0.3572 0.8740; 0.3866 0.3584 0.6247; 0.3627 0.3592 0.3741; 0.3857 0.3593 0.1237; 0.4343 0.0936 0.8224; 0.3182 0.0917 0.5715; 0.4335 0.0925 0.3233; 0.3170 0.0933 0.0727; 0.1132 0.8935 0.8767; 0.1355 0.8924 0.6239; 0.1145 0.8942 0.3761; 0.1350 0.8962 0.1251; 0.1830 0.6592 0.8226; 0.0708 0.6570 0.5709; 0.1832 0.6608 0.3206; 0.0695 0.6623 0.0735; 0.1147 0.3919 0.8746; 0.1340 0.3932 0.6239; 0.1126 0.3938 0.3752; 0.1333 0.3934 0.1243; 0.1826 0.1595 0.8211; 0.0691 0.1571 0.5741; 0.1832 0.1592 0.3190; 0.0680 0.1606 0.0685"}}, "notes_on_the_results": {"doubts": ["In every method the tetragonal cell has distorted with the cell's own period, and only 29 to 46% of the Hf and Zr that could have eight bonds keep them. That can halve its permittivity."]}, "run_times": ["one phase's search with PET-MAD, and its r²SCAN+rVV10 relaxations in our DFT code, 3 runs (96 atoms): 60 to 85 s each on 4 vCPUs (AMD EPYC).", "r²SCAN+rVV10 single points in our DFT code with a vacancy on each distinct site, and relaxations with steps from PET-MAD, 3 runs (95 atoms): 2,532 to 3,809 s each on 4 vCPUs (AMD EPYC).", "one phase's r²SCAN+rVV10 relaxations in our DFT code as a clamped film, with starts and steps from PET-MAD, 3 runs (95 atoms): 393 to 1,184 s each on 8 vCPUs (AMD EPYC, Intel Xeon).", "r²SCAN+rVV10 relaxations and responses to fields and strains, for 3 phases, in our DFT code (95 atoms): 4,529 s on 16 vCPUs (Intel Xeon).", "the phases relaxed again in r²SCAN, in our DFT code, with steps from PET-MAD (95 atoms): 614 s on 8 vCPUs (Intel Xeon).", "r²SCAN relaxations and responses to fields and strains, for 3 phases, in our DFT code (95 atoms): 1,793 s on 16 vCPUs (AMD EPYC).", "the phases relaxed again in PBEsol, in our DFT code, with steps from PET-MAD (95 atoms): 289 s on 8 vCPUs (AMD EPYC).", "PBEsol relaxations and responses to fields and strains, for 3 phases, in our DFT code (95 atoms): 1,541 s on 16 vCPUs (Intel Xeon).", "the phases relaxed again in LDA, in our DFT code, with steps from PET-MAD (95 atoms): 329 s on 8 vCPUs (AMD EPYC).", "LDA relaxations and responses to fields and strains, for 3 phases, in our DFT code (95 atoms): 1,490 s on 16 vCPUs (Intel Xeon).", "HSE06 single points in our DFT code, with a search for lower electronic states (95 atoms): 2,331 s on 16 vCPUs (AMD EPYC)."]}